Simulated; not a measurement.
{"formula": "C12H8CuMo3N4O11", "space_group": "P-1", "property": "Bader charges", "method": {"name": "r²SCAN+rVV10, with Bader's analysis of the density", "program": "our DFT code", "known_error": "In our tests on over 100 crystals, our DFT code's and VASP's mean charges of an element differed by 0.01 e in the median, and by about 0.3 e at most, in perchlorates, where our DFT code's match a calculation with all the electrons."}, "notes": ["Sites are numbered by element in the order of the structure's list, and are given only where an element's atoms differ by 0.05 e or more.", "A Bader charge is not an oxidation state: in a salt it's usually smaller, and in an alloy it also counts how the atoms share the space.", "Our own script averages the atoms' charges, and gives any maximum of the density on a bond between two like atoms of a non-metal or metalloid to those atoms.", "The remaining notes are on the crystal's structure and ground state.", "r²SCAN binds monovalent Cu in oxides too weakly against divalent Cu and the metal, by about 0.1 eV for each Cu atom in our test against measurement. So it makes Cu₂O unstable against CuO and Cu, though the real one is stable.", "Without a U, the gap in r²SCAN+rVV10 of a compound with moments on an open d shell can be several times too narrow.", "r²SCAN+rVV10 can choose the wrong magnetic order, or give one to a crystal that really has none."], "values": {"mean_charges_e": {"Cu": 1.27, "Mo": 2.74, "C": 0.39, "O": -1.0, "N": -1.05, "H": 0.12}, "charges_of_unlike_sites_e": {"Mo1": 2.68, "Mo2": 2.75, "Mo3": 2.78, "C1": 0.59, "C2": 0.55, "C3": 0.0, "C4": 0.59, "C5": 1.17, "C6": 0.01, "C7": 0.52, "C8": 0.01, "C9": 1.17, "C10": 0.06, "C11": 0.05, "C12": 0.03, "O1": -0.98, "O2": -0.96, "O3": -1.13, "O4": -0.95, "O5": -1.19, "O6": -1.05, "O7": -1.05, "O8": -0.84, "O9": -0.9, "O10": -0.81, "O11": -1.13, "N1": -1.31, "N2": -0.79, "N3": -0.79, "N4": -1.31, "H1": 0.13, "H2": 0.13, "H3": 0.12, "H4": 0.14, "H5": 0.14, "H6": 0.1, "H7": 0.14, "H8": 0.07}, "mean_basin_volumes_Å3": {"Cu": 9.1, "Mo": 10.0, "C": 9.1, "O": 16.0, "N": 12.0, "H": 5.7}}, "structure": {"cell": {"a": 8.21, "b": 9.035, "c": 13.191, "alpha": 109.46, "beta": 93.36, "gamma": 110.21}, "sites": [["Cu", "2i", 0.0456, 0.082, 0.3169], ["Mo", "2i", 0.0456, 0.2719, 0.6097], ["Mo", "2i", 0.0482, 0.3335, 0.9411], ["Mo", "2i", 0.0973, 0.4006, 0.1984], ["C", "2i", 0.3, 0.0794, 0.8253], ["C", "2i", 0.3119, 0.0473, 0.6449], ["C", "2i", 0.3315, 0.6877, 0.6623], ["C", "2i", 0.3677, 0.1876, 0.2408], ["C", "2i", 0.3963, 0.7576, 0.8635], ["C", "2i", 0.3962, 0.6789, 0.5667], ["C", "2i", 0.4223, 0.26, 0.4283], ["C", "2i", 0.4173, 0.8391, 0.2276], ["C", "2i", 0.4272, 0.8055, 0.0351], ["C", "2i", 0.452, 0.7508, 0.7605], ["C", "2i", 0.4841, 0.1467, 0.8541], ["C", "2i", 0.4949, 0.1111, 0.667], ["O", "2i", 0.0194, 0.2713, 0.4779], ["O", "2i", 0.0244, 0.2409, 0.2516], ["O", "2i", 0.0363, 0.5721, 0.3018], ["O", "2i", 0.0532, 0.8607, 0.1674], ["O", "2i", 0.0616, 0.5293, 0.0958], ["O", "2i", 0.0738, 0.9386, 0.3966], ["O", "2i", 0.0817, 0.2512, 0.0535], ["O", "2i", 0.2568, 0.4154, 0.92], ["O", "2i", 0.2664, 0.3332, 0.6568], ["O", "2i", 0.3189, 0.4901, 0.2429], ["O", "2i", 0.479, 0.191, 0.0459], ["N", "2i", 0.2172, 0.0301, 0.7224], ["N", "2i", 0.2394, 0.7268, 0.8876], ["N", "2i", 0.2594, 0.759, 0.998], ["N", "2i", 0.3072, 0.1905, 0.3328], ["H", "2i", 0.1906, 0.6479, 0.6606], ["H", "2i", 0.217, 0.0611, 0.8846], ["H", "2i", 0.2373, 0.0078, 0.5635], ["H", "2i", 0.2693, 0.1315, 0.166], ["H", "2i", 0.2748, 0.791, 0.2087], ["H", "2i", 0.3065, 0.6247, 0.4883], ["H", "2i", 0.3669, 0.2655, 0.5015], ["H", "2i", 0.4323, 0.8772, 0.3977]], "relaxed_in": "r²SCAN+rVV10", "starting_structure": "a measured one from the Crystallography Open Database"}, "ground_state": {"method": "r²SCAN+rVV10", "program": "our DFT code", "energy_above_hull_meV_per_atom": 223, "magnetic_order": "antiferromagnetic"}, "run_times": {"this_property": ["Our DFT code, r²SCAN+rVV10 single point with Bader charges (78 atoms, 60 k-points, spin-polarised): 13 min on 16 vCPUs (AMD EPYC)."]}}